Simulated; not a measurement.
{"material": "amorphous In₅₇Ga₃₃Zn₁₀ oxide", "nominal_atomic_percent": {"Ga": 13.47, "In": 23.27, "O": 59.18, "Zn": 4.08}, "how_its_cells_were_made": "The learned potential PET-MAD-S 1.6 cooled 6 melts of about 100 atoms (starting temperature 2900 to 3500 K) at 64 to 78 K/ps, with its pressure corrected to DFT's, to 45% of their starting temperature, and then to 300 K in a few ps. VASP, in r²SCAN+rVV10 without spin, then relaxed each glass's atoms and volume at 0 K. Springs kept the hot anions from pairing. So fast a quench leaves more disorder than a real glass has, and the composition may really crystallise or unmix.", "cell": "Number 3 of 6. One cell's values scatter about the glass's.", "atoms_in_the_cell": {"Ga": 13, "In": 23, "O": 58, "Zn": 4}, "structure": {"method": "A learned potential's quench, last relaxed in r²SCAN+rVV10 by our DFT code.", "cubic_cell_side_angstrom": 10.78, "positions_angstrom": {"Ga": [[0.28, 7.42, 7.39], [3.03, 0.51, 0.6], [10.75, 1.14, 1.15], [9.27, 1.28, 9.06], [5.05, 4.65, 6.25], [6.16, 3.83, 0.24], [0.47, 9.21, 10.31], [3.67, 5.46, 1.84], [2.42, 6.87, 10.27], [2.38, 2.44, 5.68], [0.23, 8.65, 4.75], [3.33, 8.04, 3.58], [7.92, 2.13, 2.37]], "In": [[10.04, 1.48, 4.85], [5.53, 8.08, 0.95], [5.77, 10.49, 3.73], [7.05, 2.43, 5.49], [4.51, 2.89, 3.12], [5.94, 10.07, 6.82], [7.65, 7.46, 5.67], [7.75, 4.4, 8.12], [1.1, 3.46, 2.86], [4.48, 2.14, 8.46], [8.47, 8.85, 9.23], [2.17, 4.75, 7.84], [0.16, 7.0, 2.13], [2.34, 3.29, 10.59], [9.92, 4.7, 5.34], [1.34, 0.57, 8.36], [7.98, 5.27, 2.63], [5.58, 6.73, 8.66], [10.07, 4.34, 10.3], [3.19, 7.61, 6.78], [8.58, 9.4, 2.01], [6.22, 0.31, 10.59], [1.94, 0.09, 3.41]], "O": [[0.63, 3.01, 5.21], [4.16, 5.84, 7.38], [3.66, 3.94, 9.13], [0.4, 5.33, 3.62], [7.7, 3.64, 1.31], [9.72, 8.33, 3.28], [8.29, 0.54, 5.31], [8.38, 5.88, 4.51], [4.41, 10.09, 0.36], [5.67, 3.9, 4.65], [7.67, 9.02, 7.29], [9.09, 5.83, 9.13], [10.42, 8.62, 8.64], [6.75, 8.0, 9.94], [5.92, 3.28, 7.3], [5.22, 0.19, 8.61], [0.46, 10.49, 4.85], [2.74, 1.36, 9.78], [6.75, 6.01, 6.96], [2.34, 5.33, 0.57], [6.53, 5.14, 9.81], [1.45, 10.61, 1.32], [4.09, 7.2, 2.15], [3.77, 9.81, 3.49], [1.22, 7.79, 0.49], [2.92, 4.45, 3.2], [6.59, 9.81, 1.75], [9.54, 8.82, 0.32], [3.07, 4.12, 5.99], [6.19, 1.58, 2.8], [3.03, 1.74, 4.15], [2.74, 1.49, 7.15], [7.94, 0.09, 9.49], [5.58, 0.86, 5.52], [10.18, 0.74, 7.49], [3.54, 6.81, 4.89], [10.68, 0.55, 10.12], [7.2, 6.93, 1.64], [8.93, 0.75, 1.65], [6.26, 8.84, 4.92], [1.85, 6.76, 8.52], [0.59, 5.73, 6.5], [9.63, 5.64, 1.2], [5.63, 2.24, 10.37], [9.72, 8.09, 6.01], [0.38, 3.02, 0.88], [5.13, 4.41, 1.65], [8.67, 3.48, 6.48], [0.35, 1.54, 2.98], [3.16, 2.15, 1.52], [0.86, 3.73, 9.08], [1.49, 8.12, 3.42], [4.73, 8.56, 7.67], [2.01, 9.6, 9.26], [8.65, 2.98, 3.83], [8.71, 2.95, 9.45], [4.16, 7.42, 10.15], [1.43, 8.46, 6.3]], "Zn": [[3.94, 9.47, 9.26], [8.03, 6.42, 10.69], [9.21, 10.05, 6.56], [2.09, 5.51, 4.77]]}}, "density": {"method": "The volume that VASP's r²SCAN+rVV10 gave after the learned potential's quench.", "known_error": "It was 4% from the measured density (root mean square) in 45 oxide glasses and dense films.", "g_per_cm3": 6.28}, "thermal_conductivity": {"method": "Calculated by the harmonic theory of Allen and Feldman, in r²SCAN+rVV10 without spin, by our plane-wave PAW DFT code. That relaxed the cell's atoms again at its volume, to 0.003 eV/Å, and found its force constants by perturbation theory, at 500 eV and Γ. They were interpolated to 4×4×4 wavevectors, with the long-ranged forces of the Born charges. A mode's diffusivity sums its couplings to the others by the heat flux, and we gave that sum's delta function a Gaussian's standard deviation of 1 meV, which is four spacings of the lower half of the modes. The modes have Bose–Einstein statistics, and the structure is frozen at every temperature. Anharmonicity, the long free paths of sound waves, any electrons' heat and a film's interfaces are left out.", "known_error": "It usually reads low, and it failed its check on films. For about 55 bulk oxide glasses at room temperature, it gave a median 0.8 of the measured value, and 0.65 to 1.1 for eight in ten. About a quarter of those were measured as diffusivities, which we multiplied by our own heat capacities. For 19 oxide and nitride films the median was 0.8 too, but that range was 0.5 to 1.6, and it predicted the changes between one laboratory's films no better than assuming none. In–Zn and In–Ga–Zn oxides read 0.45 to 0.75, and no oxide of Hf or Zr could be checked. Other temperatures are nearly unchecked, and the cold values can be much lower still, as Si₃N₄'s was at 100 K.", "at_300_k_w_per_m_k": 0.747, "along_x_y_and_z_at_300_k_w_per_m_k": [0.741, 0.752, 0.748], "by_temperature_w_per_m_k": {"100 K": 0.433, "150 K": 0.561, "200 K": 0.647, "250 K": 0.706, "300 K": 0.747, "400 K": 0.797, "500 K": 0.824, "600 K": 0.84}}, "dielectric_response": {"method": "Perturbation theory in r²SCAN+rVV10 by our DFT code, on a shifted 2×2×2 mesh, with the ions' part from the harmonic modes at Γ. One soft mode can dominate that part in a cell.", "known_error": "These weren't themselves checked against measurements. In 356 oxide cells both constants were a median 2% above those of a method in VASP, whose static constant erred by about 25% against measured oxides. That one was 1.6 to 1.8 times too high for five of nine films with much La or Zr, and only 0.4 to 0.6 of the four highest measured constants, those of Nb₂O₅, SrTa₂O₆, LaLuO₃ and a bismuth borate.", "electronic_dielectric_constant": 4.21, "static_dielectric_constant": 15.6, "mean_born_charges_e": {"Ga": 2.95, "In": 3.23, "O": -2.09, "Zn": 2.16}}, "run_times": ["r²SCAN+rVV10 relaxation, perturbation theory with a field and Allen–Feldman sums in our DFT code (98 atoms): 750 s on 16 vCPUs (AMD EPYC)."]}